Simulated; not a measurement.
{"formula": "LaN", "space_group": "P6_3mc", "property": "effective masses", "method": {"name": "r²SCAN without spin–orbit coupling or phonons, as the bare bands' conductivity masses, averaged over each edge's carriers at 300 K", "program": "The DFT code and BoltzTraP2 26.3.1", "known_error": "In our tests against HSE06 with spin–orbit coupling, r²SCAN's mean masses were 8% off for the electrons of 12 semiconductors and 13% off for the holes of nine, which were mostly too light."}, "notes": ["A carrier's mass is the harmonic mean over directions.", "The distance to the next band is the least at one k-point, among the states within 0.1 eV of the edge.", "The remaining notes are on the crystal's structure and ground state.", "The gap in r²SCAN is typically 20 to 30% too narrow, by our tests."], "caution": "The crystal's structure or ground state is in some doubt; see the notes after the results.", "values": {"electron_mass_mₑ": 0.45, "electron_masses_by_direction_mₑ": {"in the ab plane": 0.46, "along c": 0.43}, "electron_density_of_states_mass_mₑ": 0.44, "effective_density_of_conduction_states_at_300_K_per_cm3": 7.3e+18, "conduction_bottom_at": "Γ", "distance_to_the_next_conduction_band_eV": 1.45, "hole_mass_mₑ": 1.5, "hole_masses_by_direction_mₑ": {"in the ab plane": 1.7, "along c": 1.2}, "hole_density_of_states_mass_mₑ": 2.7, "effective_density_of_valence_states_at_300_K_per_cm3": 1.1e+20, "valence_top_at": "K", "distance_to_the_next_valence_band_eV": 0.87}, "structure": {"cell": {"a": 4.157, "c": 5.857}, "sites": [["La", "2b", "1/3", "2/3", 0], ["N", "2b", "1/3", "2/3", 0.4207]], "relaxed_in": "r²SCAN", "starting_structure": "a calculated one from the Alexandria database"}, "ground_state": {"method": "r²SCAN", "program": "dft", "energy_above_hull_meV_per_atom": 26, "magnetic_order": "none"}, "notes_on_the_results": {"notes": ["The remaining notes are on the crystal's structure and ground state.", "The crystal lies 26 meV per atom above another structure of this formula, one from our own calculations in space group I4mm.", "Another structure of this formula, a measured one (COD 1537959) in space group Fm-3m, lies 15 meV per atom below the crystal."]}, "run_times": {"this_property": ["r²SCAN single point with band energies, 5 runs (4 atoms, 144 k-points): from 6 s (bands at 56 k-points) to 13 s (bands at 320 k-points) on 4 vCPUs (AMD EPYC), summing to 45 s.", "BoltzTraP2, band interpolation and Boltzmann transport (4 atoms, 2 bands, 239 irreducible k-points): 5 s on 4 vCPUs (Intel Xeon).", "Together these used 3.3 vCPU-minutes."]}}